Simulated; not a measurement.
{"formula": "PdCrO2", "space_group": "R-3m", "property": "the elastic constants, and the bulk, shear and Young's moduli", "method": {"name": "small strains, starting from the crystal as relaxed in optB86b-vdW", "program": "VASP 6.6.1", "run_in": "optB86b-vdW", "as_run": ["VASP strained the relaxed crystal, in optB86b-vdW."], "by_quantity": ["bulk modulus: optB86b-vdW, Hill's mean"], "in_general": "The cell is strained slightly along each independent direction, its atoms are relaxed, and the elastic constants are read from the stresses, in the ground state's own method and magnetic order. The moduli are Hill's means for a dense polycrystal at 0 K. They say how a perfect crystal gives at first, and nothing of when it yields or breaks. Our DFT code, VASP or ABINIT gives the forces and stresses, and our own scripts fit the constants to them. Outside our DFT code they also relax the atoms, and they correct VASP's stress for its cutoff.", "caveats": ["The ground state's runs didn't search the filling of the open d or f shell, so a state of lower energy, perhaps with a gap, may have been missed."]}, "notes": ["VASP strained the relaxed crystal, in optB86b-vdW."], "structure": {"cell": {"a": 2.889, "c": 18.33}, "sites": [["Pd", "3a", 0, 0, 0], ["Cr", "3b", 0, 0, 0.5], ["O", "6c", 0, 0, 0.11]], "relaxed_in": "optB86b-vdW", "starting_structure": "a calculated one from the Materials Project"}, "values": {"bulk_modulus_in_GPa": 177, "shear_modulus_in_GPa": 63, "Young's_modulus_in_GPa": 170}, "notes_on_the_results": {"notes": ["Elastic constants in GPa (atoms relaxed under strains of about 2%, x along a and y in the plane of a and b, averaged over magnetic domains): C₁₁ = 220, C₁₂ = 101, C₁₃ = 146, C₃₃ = 517, C₄₄ = 47.8, C₁₄ = −7.1.", "A polycrystal, by Hill's mean: bulk modulus 177 GPa, shear modulus 63.3 GPa, Young's modulus 170 GPa, Poisson's ratio 0.34."]}, "run_times": {"this_calculation": ["The learned potential PET-OMat, finite-difference Hessian to precondition DFT's relaxation, 9 runs (16 atoms): 11 to 14 s each on 4 vCPUs (AMD EPYC), summing to 1.9 min.", "VASP, optB86b-vdW relaxation in a fixed cell for the elastic constants, 9 runs (16 atoms, 1,100 k-points, spin-polarised): from 42 min (2 steps) to 7.9 h (5 steps) on 32 vCPUs, summing to 26 h.", "Together these used 838 vCPU-hours."]}}